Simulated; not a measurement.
{"formula": "Ca2Y3NpN6", "space_group": "C2/m", "property": "Bader charges", "method": {"name": "r²SCAN, with Bader's analysis of the density", "program": "our DFT code", "known_error": "In our tests on over 100 crystals, our DFT code's and VASP's mean charges of an element differed by 0.01 e in the median, and by about 0.3 e at most, in perchlorates, where our DFT code's match a calculation with all the electrons."}, "notes": ["Sites are numbered by element in the order of the structure's list, and are given only where an element's atoms differ by 0.05 e or more.", "A Bader charge is not an oxidation state: in a salt it's usually smaller, and in an alloy it also counts how the atoms share the space.", "Our own script averages the atoms' charges, and gives any maximum of the density on a bond between two like atoms of a non-metal or metalloid to those atoms.", "The values leave out spin–orbit coupling.", "The remaining notes are on the crystal's structure and ground state.", "A partly filled 5f shell has several states in r²SCAN, and a calculation can end in one that is up to 0.1 eV per atom above the lowest, with another gap and another ranking of the magnetic orders.", "The ground state's moments on neptunium are the spins alone, without the orbital moments that spin–orbit coupling brings. The real moments on neptunium, and their order, may be quite different, or they may vanish.", "r²SCAN puts the filled 5f levels of neptunium too high and the empty ones too low, so the real gap may be much wider than r²SCAN's.", "With spin–orbit coupling a gap in r²SCAN is usually too narrow, so it needn't be nearer the real one than the gap without.", "r²SCAN can choose the wrong magnetic order, or give one to a crystal that really has none."], "caution": "The crystal's structure or ground state is in some doubt; see the notes after the results.", "structure": {"cell": {"a": 5.993, "b": 10.427, "c": 5.972, "beta": 108.95}, "sites": [["Ca", "4g", 0, 0.1681, 0], ["Y", "2c", 0, 0, 0.5], ["Y", "4h", 0, 0.3286, 0.5], ["Np", "2b", 0, 0.5, 0], ["N", "4i", 0.2869, 0, 0.2337], ["N", "8j", 0.2456, 0.3442, 0.2605]], "relaxed_in": "r²SCAN", "starting_structure": "a calculated one from the Alexandria database"}, "values": {"mean_charges_e": {"Ca": 1.45, "Y": 1.97, "Np": 2.17, "N": -1.83}, "charges_of_unlike_sites_e": {"N1": -1.75, "N2": -1.87}, "mean_basin_volumes_Å3": {"Ca": 11.9, "Y": 13.2, "Np": 16.4, "N": 16.1}}, "ground_state": {"method": "r²SCAN", "program": "our DFT code", "energy_above_hull_meV_per_atom": 20, "magnetic_order": "antiferromagnetic", "kind_of_order_is_decided_in_this_method": false}, "notes_on_the_results": {"notes": ["The remaining notes are on the crystal's structure and ground state.", "The magnetic order is undecided, since the lowest states are too close to rank with confidence.", "The magnetic order is in doubt, since the runs that ranked the orders may have filled the orbitals differently."]}, "run_times": {"this_property": ["Our DFT code, r²SCAN single point with Bader charges (24 atoms, 120 k-points, spin-polarised): 84 s on 16 vCPUs (Intel Xeon)."]}}